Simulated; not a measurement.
{"formula": "TiTa2Fe8Al", "space_group": "P3m1", "property": "magnetic moments under pressure", "method": {"name": "r²SCAN, from cells of slightly less and more volume with the shape and atoms relaxed, at 0 K", "program": "dft", "known_error": "In our tests of r²SCAN on three strongly magnetic metals, the net moment's fall with pressure was within 12% of the measured one in two of them, but three times too small in YFe₂, and in 29 crystals whose d ln m/d ln V was 1 or more, another meta-GGA found no magnetic order in half, and typically differed by a factor of two in the rest."}, "notes": ["The values leave out spin–orbit coupling.", "The remaining notes are on the crystal's structure and ground state.", "r²SCAN puts the magnetic metals Cr, Fe and Co too low in energy beside many of their compounds, so one that has been made can seem unstable, most of all where that element is among its competing phases.", "r²SCAN can give a metal moments that are too large, or that the real one lacks, and can choose the wrong order."], "structure": {"cell": {"a": 4.82, "c": 7.826}, "sites": [["Ti", "1a", 0, 0, 0], ["Ta", "1a", 0, 0, 0.3818], ["Ta", "1b", "1/3", "2/3", 0.8737], ["Fe", "1c", "2/3", "1/3", 0.4403], ["Fe", "1c", "2/3", "1/3", 0.9417], ["Fe", "3d", 0.497, 0.503, 0.1899], ["Fe", "3d", 0.835, 0.165, 0.69], ["Al", "1b", "1/3", "2/3", 0.4998]], "relaxed_in": "r²SCAN", "starting_structure": "a calculated one, made by putting other elements into a structure from the Materials Project or the Crystallography Open Database and relaxing it with the learned potential PET-OMat"}, "values": {"log_moment_slope_with_log_volume": 1.44, "hydrostatic_bulk_modulus_GPa": 164}, "ground_state": {"method": "r²SCAN", "program": "dft", "energy_above_hull_meV_per_atom": 38, "magnetic_order": "ferrimagnetic"}, "notes_on_the_results": {"notes": ["With 2% less and more volume (steps of 0.02 in ln V), and the shape and atoms relaxed, in the same magnetic order, the pressure changes by +3.43 and −3.14 GPa, which is a bulk modulus of 164 GPa. Each 1% of volume changes a by 0.33% and c by 0.34%.", "The integral of the spin density's size, which is 1.94 μB per atom, changes by −2.95% when squeezed and by +2.82% when stretched, so d ln m/d ln V is 1.44. The net moment changes by −0.315 and +0.309 μB per formula unit."]}, "run_times": {"this_property": ["r²SCAN relaxation in a fixed cell, 5 runs (12 atoms, 700 k-points, spin-polarised): from 39 s (2 steps) to 90 s (4 steps) on 16 vCPUs (Intel Xeon), summing to 5.1 min."]}}